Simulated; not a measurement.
{"formula": "Cu3VTe4", "space_group": "P-43m", "property": "effective masses", "method": {"name": "r²SCAN+rVV10 without spin–orbit coupling or phonons, as the bare bands' conductivity masses, averaged over each edge's carriers at 300 K", "program": "The DFT code and BoltzTraP2 26.3.1", "known_error": "In our tests against HSE06 with spin–orbit coupling, r²SCAN's mean masses were 8% off for the electrons of 12 semiconductors and 13% off for the holes of nine, which were mostly too light."}, "notes": ["The distance to the next band is the least at one k-point, among the states within 0.1 eV of the edge.", "Spin–orbit coupling on its heavy atoms can change the masses markedly.", "Spin–orbit coupling splits a degenerate valence top, and in our tests on nine cubic crystals made the holes' density-of-states mass 1.8 times lighter.", "The remaining notes are on the crystal's structure and ground state.", "r²SCAN+rVV10 puts Cu's and Ag's filled d levels too high, so such a compound's gap is typically 0.6 to 1.1 eV too narrow, and can close."], "caution": "Some of these results are doubtful; see the notes after them.", "values": {"electron_mass_mₑ": 2.1, "electron_density_of_states_mass_mₑ": 5.4, "effective_density_of_conduction_states_at_300_K_per_cm3": 3.2e+20, "conduction_bottom_at": "X", "distance_to_the_next_conduction_band_eV": 0.0, "hole_mass_mₑ": 0.54, "hole_density_of_states_mass_mₑ": 1.2, "effective_density_of_valence_states_at_300_K_per_cm3": 3.4e+19, "valence_top_at": "R", "distance_to_the_next_valence_band_eV": 0.0}, "structure": {"cell": {"a": 5.846}, "sites": [["Cu", "3c", 0, 0.5, 0.5], ["V", "1b", 0.5, 0.5, 0.5], ["Te", "4e", 0.2467, 0.2467, 0.2467]], "relaxed_in": "r²SCAN+rVV10", "starting_structure": "a calculated one from the Materials Project"}, "ground_state": {"method": "r²SCAN+rVV10", "program": "dft", "energy_above_hull_meV_per_atom": 0, "magnetic_order": "none"}, "notes_on_the_results": {"notes": ["Three bands meet at the valence top.", "HSE06 puts the conduction bottom at M, so the electrons' masses may differ from these."]}, "run_times": {"this_property": ["r²SCAN+rVV10 single point with band energies (8 atoms, 108 k-points, bands at 19 k-points): 10 s on 4 vCPUs (AMD EPYC).", "r²SCAN+rVV10 single point with band energies, 5 runs (8 atoms, 108 k-points): from 14 s (bands at 248 k-points) to 51 s (bands at 320 k-points) on 16 vCPUs, summing to 2.3 min.", "BoltzTraP2, band interpolation and Boltzmann transport (8 atoms, 7 bands, 435 irreducible k-points): 9 s on 4 vCPUs (Intel Xeon).", "Together these used 38 vCPU-minutes."]}}